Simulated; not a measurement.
{"formula": "Ti2Pd8Ge", "space_group": "Immm", "property": "optical response and colour of a metal", "method": {"name": "r²SCAN", "program": "dft", "known_error": "In our tests on 21 metals, its reflectance near 633 nm missed the measured one by 4 percentage points in the median, but by 19 to 28 in copper, TiN and AuAl₂, and in an earlier test by 38 in VN."}, "notes": ["The spectrum is that of independent particles, without local fields or spin–orbit coupling. The free electrons' damping isn't calculated, but taken as 0.1 eV. The transitions between bands are smeared by 0.1 eV, and their lifetimes, which would smooth peaks and dips, are left out.", "A reflectance is a flat surface's at normal incidence, and the colour is that of its mirror reflection in daylight. They and ε are means over polarisations. The film is free-standing and has that mean ε, and the sunlight is AM1.5G. The sphere is far smaller than the wavelength, and a value for a range is a mean over photon energy.", "The lowest plasmon is taken as the first energy at which ε₁ rises through zero with an ε₂ under 2, or under 5 if that zero is sharp. The strongest peak of energy loss can lie far higher. Over 8 eV ε₁ often grazes zero, so the plasmon can be many eV wide, and another zero could have counted. Its energy hasn't been tested against measurement."], "structure": {"cell": {"a": 4.442, "b": 5.654, "c": 13.381}, "sites": [["Ti", "4i", 0, 0, 0.1898], ["Pd", "4g", 0, 0.2431, 0], ["Pd", "4j", 0.5, 0, 0.3146], ["Pd", "8l", 0, 0.2624, 0.3613], ["Ge", "2c", 0.5, 0.5, 0]], "relaxed_in": "r²SCAN", "starting_structure": "a calculated one from the Alexandria database"}, "values": {"unscreened_plasma_energy_of_free_electrons_eV": 2.42, "least_unscreened_plasma_energy_over_polarisations_eV": 1.64, "polarisation_of_plasmon_and_onset": "along a", "lowest_plasmon_eV": 22.62, "interband_onset_eV": null, "reflectance_percent": {"450 nm": 60, "550 nm": 59, "633 nm": 57, "650 nm": 56}, "permittivity_at_633_nm": {"ε1": 9.2, "ε2": 31}, "interband_ε2": {"0.5 eV": 41, "0.75 eV": 34, "1 eV": 37, "1.25 eV": 31, "1.5 eV": 37, "2 eV": 31, "3 eV": 21, "5 eV": 6.9}, "colour_CIELAB": {"L*": 81, "a*": -2, "b*": -1, "C*": 2}, "sunlight_absorbed_by_an_opaque_piece_percent": 41, "daylight_through_a_10_nm_film_percent": 13, "width_of_hyperbolic_range_eV": 0.0, "absorption_of_a_small_sphere_in_water_um2_per_um3": {"400 to 700 nm": 9.5, "700 to 1350 nm": 3.3}, "mean_interband_ε2_from_800_to_2500_nm": 35}, "ground_state": {"method": "r²SCAN", "program": "dft", "energy_above_hull_meV_per_atom": 76, "magnetic_order": "none"}, "notes_on_the_results": {"notes": ["The free electrons' plasma energy is 2.42 eV (2.9 along a, 2.5 along b and 1.6 along c). The plasmon is given for light polarised along a, where the crystal conducts best. That polarisation's ε₁ first rises through zero at 0.79 eV, but with an ε₂ of 32 that is too damped to count as a plasmon. The lowest zero that is sharp, or has little loss, is the plasmon at 22.62 eV.", "For light polarised along a, the ε₂ of the transitions between bands is already over 1 at 0.3 eV, the lowest energy that is looked at, so no onset is given. A clear window, in which it stays under 1 just above the plasmon, is looked for only where the plasmon lies under 5 eV.", "The absorption of a small sphere of it in water has no strong, clear peak between 0.5 and 5 eV, but rises to 77 μm² per μm³ by 5 eV. The sphere's plasmon needs ε₁ near −3.5 and a small ε₂.", "From 0.3 eV, the lowest energy that is looked at, to 0.79 eV, ε₁ is negative for one polarisation and positive for another, and that is the widest of several such stretches. But to count as hyperbolic it has to be larger in size than ε₂ in both, and no such range is 0.05 eV wide. Within that stretch it comes nearest at 0.36 eV, where ε is −40 + 101i along a, −5.3 + 49i along b and 20 + 49i along c."]}, "run_times": {"this_property": ["r²SCAN single point with independent-particle optics (11 atoms, 432 k-points, 194 bands, k·p interpolation between the k-points): 7.7 min on 4 vCPUs (Intel Xeon)."]}}